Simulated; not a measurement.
{"formula": "YBi2ScO6", "space_group": "R3", "property": "surface energy and band edges", "of": {"face": "(1 0 -1 4)", "terminations": ["O, with 2 O at 1.02 Å beneath it as cut", "O, with 2 O at 0.48 Å beneath it as cut"]}, "method": {"name": "r²SCAN on a slab", "program": "dft"}, "notes": ["The cut parts a slightly buckled plane of atoms, and a face that ends in the whole plane can have very different values.", "The cut breaks 8.1 Bi–O (2.23 to 2.63 Å), 6.0 Y–O (2.19 to 2.34 Å) and 2.0 Sc–O (2.20 Å) bonds per nm², for the two new faces together.", "The slab's two sides differ, so its energy and stress are their means, and any pair of numbers is in the order of the terminations.", "The slab is bare and stoichiometric. A learned potential (PET-OMat) chose its cut.", "The values leave out spin–orbit coupling.", "The remaining notes are on the crystal's structure and ground state.", "With spin–orbit coupling a gap in r²SCAN is usually too narrow, so it needn't be nearer the real one than the gap without."], "caution": "Some of these results are doubtful; see the notes after them.", "values": {"mean_surface_energy_J_per_m2": null, "ionisation_energy_eV": null, "electron_affinity_eV": null}, "structure": {"cell": {"a": 5.905, "c": 14.752}, "sites": [["Y", "3a", 0, 0, 0], ["Bi", "3a", 0, 0, 0.2152], ["Bi", "3a", 0, 0, 0.7145], ["Sc", "3a", 0, 0, 0.5038], ["O", "9b", 0.0225, 0.4264, 0.7781], ["O", "9b", 0.0486, 0.7603, 0.6078]], "relaxed_in": "r²SCAN", "starting_structure": "a calculated one from the Alexandria database", "slab": {"atoms": 60, "thickness_A": 17.9, "surface_cell": {"a": 5.9, "b": 8.41, "gamma": 90.0}}}, "ground_state": {"method": "r²SCAN", "program": "dft", "energy_above_hull_meV_per_atom": 65, "magnetic_order": "none"}, "notes_on_the_results": {"notes": ["As cut, the slab has an electric field inside, from a polar cut or from charge that passes between its sides, and it wasn't relaxed. Another termination of this face needn't have one. Such a field tilts a slab's levels, and makes its energy depend on its thickness. So its figures are unreliable, and none is given as a value.", "The remaining notes are on the crystal's structure and ground state.", "Without spin–orbit coupling, a wide gap in r²SCAN of an oxide of Bi is typically within about 10% of the measured edge of absorption."], "on_the_method": {"known_error": "None applies, since it gives no value."}}, "run_times": {"this_property": ["The learned potential PET-OMat, first guess at the structure, which DFT may not use (10 atoms): 11 s on 4 vCPUs (Intel Xeon).", "The learned potential PET-OMat, screening and relaxations of candidate slabs, 6 runs (at most 128 atoms): from 82 s (1 face) to 8.0 min (14 faces) on 16 vCPUs, summing to 21 min.", "r²SCAN single point, 26 runs: from 9 s (20 atoms, 54 k-points) to 6.4 min (120 atoms, 35 k-points, cell with vacuum) on 16 vCPUs (AMD EPYC), summing to 37 min.", "r²SCAN single point, 6 runs (10 atoms): from 8 s (80 k-points) to 15 s (108 k-points) on 4 vCPUs (AMD EPYC), summing to 61 s.", "r²SCAN relaxation in a fixed cell, 2 runs (6 k-points, cell with vacuum): 30 s (40 atoms, 9 steps) and 39 s (60 atoms, 7 steps) on 16 vCPUs (AMD EPYC).", "r²SCAN single point with band energies (60 atoms, 12 k-points, bands at 29 k-points, cell with vacuum): 85 s on 16 vCPUs (AMD EPYC).", "r²SCAN single point with band energies, 2 runs (10 atoms, bands at 1 k-point): 4 s (50 k-points) and 4 s (4×4×4 k-mesh) on 4 vCPUs (AMD EPYC).", "HSE06 single point with band energies (10 atoms, 50 k-points, bands at 2 k-points): 20 s on 16 vCPUs (AMD EPYC).", "HSE06 single point (40 atoms, 6 k-points, cell with vacuum): 2.5 min on 16 vCPUs (AMD EPYC).", "Together these used 17 vCPU-hours.", "These runs were for 8 cuts of its faces together."]}}